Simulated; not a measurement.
{"formula": "TlAtO3", "space_group": "R3m", "property": "relaxed structure and formation energy", "method": {"name": "r²SCAN", "program": "our DFT code", "known_error": "On oxides and halides in our tests, it missed measured formation enthalpies by 0.07 eV per atom and volumes by 1% on average."}, "notes": ["A learned potential took the relaxation's first steps, and DFT finished it. No distortion of lower symmetry was looked for, except any that an order of spins or orbitals brings, so the crystal may be unstable against one.", "The values with spin–orbit coupling rest on a further run, with no atom moved. All the others leave it out. In our tests on six compounds, our DFT code and VASP differed by 0.01 eV per atom on average in the coupling's effect on the formation energy.", "The hull is built from a list of measured and predicted phases of these elements, in the same method. Most of those were relaxed by a learned potential and then loosely by DFT, which in a few left the potential's cell as it was.", "Our list of phases has no other structure of this formula, so none was compared.", "Nearly all the compounds of At from which the hull is built are copies of like elements' compounds, so a missing competing phase is likelier than usual.", "Spin–orbit coupling, left out unless a result names it, is strong in At. In our r²SCAN tests it raised four astatides' formation energies by 0.2 eV per At atom, lowered KAtF₄'s by as much, and narrowed the astatides' gaps by up to 0.9 eV.", "Astatine has no stable isotope, so this crystal is radioactive.", "The gap in r²SCAN is typically 20 to 30% too narrow, by our tests.", "With spin–orbit coupling a gap in r²SCAN is usually too narrow, so it needn't be nearer the real one than the gap without."], "structure": {"cell": {"a": 6.25, "c": 7.759}, "sites": [["Tl", "3a", 0, 0, 0], ["At", "3a", 0, 0, 0.4988], ["O", "9b", 0.1777, 0.8223, 0.2949]], "relaxed_in": "r²SCAN", "before_relaxation": {"source": "a guess, made by putting other elements into another crystal's structure, with its cell estimated from like compounds, by learned potentials and a fit to DFT's volumes", "space_group": "R3m", "cell": {"a": 6.158, "c": 7.995}, "sites": [["Tl", "3a", 0, 0, 0], ["At", "3a", 0, 0, 0.4846], ["O", "9b", 0.1676, 0.8324, 0.2601]]}}, "values": {"formation_energy_eV_per_atom": -0.549, "energy_above_hull_meV_per_atom": 10, "band_gap_eV": 2.01, "gap_is_direct": true, "least_direct_gap_eV": 2.01, "density_g_per_cm3": 8.78, "volume_Å3_per_atom": 17.5, "magnetic_order": "none", "formation_energy_with_spin_orbit_eV_per_atom": -0.406, "band_gap_with_spin_orbit_eV": 0.92, "least_direct_gap_with_spin_orbit_eV": 0.92, "dimensions_of_bonding": 3, "is_polar": true, "nearest_neighbours_Å": {"At–O": 1.96, "Tl–O": 2.99}, "neighbours": {"Tl": "12 O (3 at 2.99, 6 at 3.14 and 3 at 3.34 Å) [TlO₁₂ cuboctahedron]", "At": "6 O (3 at 1.96 and 3 at 2.49 Å)", "O": "2 At at 1.96 and 2.49 Å (171° apart) and 4 Tl (1 at 2.99, 2 at 3.14 and 1 at 3.34 Å)"}, "lowest_mixture_of_other_formulas": [{"formula": "Tl2At3O9", "space_group": "P-1", "share_of_atoms": 0.747, "formation_energy_eV_per_atom": -0.516, "structure_is_by_analogy": true}, {"formula": "Tl2O3", "space_group": "Ia-3", "share_of_atoms": 0.2, "formation_energy_eV_per_atom": -0.783, "structure_is_from": "the Materials Project"}, {"formula": "TlAt3", "space_group": "Pnma", "share_of_atoms": 0.053, "formation_energy_eV_per_atom": -0.314, "structure_is_by_analogy": true}], "energy_above_that_mixture_meV_per_atom": 10}, "notes_on_the_results": {"notes": ["Through its 12 O, Tl shares faces with 6 Tl and 8 At, and corners with 12 Tl. Through its 6 O, At shares faces with 8 Tl, and corners with 6 At (At–O–At 171°).", "The formation energy is relative to hcp Tl, solid At₂ (a calculated form, as the solid has never been made) and O₂ molecules.", "The relaxed crystal is itself among the listed phases, one built by analogy with a form of TlIO₃.", "No moments survive from a start with parallel spins.", "The band gap is direct, at the zone-boundary point k = (0, 0, 1.5). Here k is in the reciprocal axes of the conventional cell."]}, "run_times": {"relaxation_and_ground_state": ["The learned potential PET-MAD, first guess at the structure, which DFT may not use (5 atoms): 13 s on 4 vCPUs (Intel Xeon).", "Our DFT code, r²SCAN single point, 2 runs (5 atoms): 5 s (80 k-points) and 19 s (108 k-points, spin-polarised) on 4 vCPUs (Intel Xeon).", "Our DFT code, r²SCAN relaxation, 2 runs (5 atoms): 97 s (500 k-points, 9 steps) and 1.7 min (108 k-points, 21 steps) on 4 vCPUs (Intel Xeon).", "Our DFT code, r²SCAN single point with band energies, 2 runs (5 atoms, 108 k-points): 5 s (bands at 3 k-points) and 14 s (bands at 101 k-points) on 4 vCPUs (Intel Xeon).", "Our DFT code, r²SCAN+SOC single point with band energies (5 atoms, 80 k-points, bands at 8 k-points): 20 s on 4 vCPUs (Intel Xeon).", "Our DFT code, r²SCAN+SOC single point with band energies (5 atoms, 80 k-points, with a search for the band edges over many further k-points): 37 s on 16 vCPUs (Intel Xeon).", "Together these used 28 vCPU-minutes."]}}